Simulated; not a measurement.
{"formula": "Rb3Cr(OH)6", "space_group": "R-3c", "property": "surface energy and band edges", "of": {"face": "(0 1 -1 2)", "termination": "half a plane of Rb, with H at 0.30 Å beneath it as cut"}, "method": {"name": "r²SCAN+U (U = 1 eV on Cr) on a slab, with HSE06 for the band edges that are marked so", "program": "dft", "known_error": "Magnets with a gap are untested, and on ten faces of other crystals ionisation energies were on average 0.8 eV too low in r²SCAN and 0.4 eV off in HSE06, and up to 1.7 and 1.1 too low. No slab in those tests had a U."}, "notes": ["The slab was started in the crystal's magnetic order, and no other was tried at the face.", "The band edges are the crystal's own, and leave out the face's states in the gap.", "The moments are sizes, for each element's outermost atoms, however deep those lie. Each is within a sphere whose radius is about 0.4 of its atom's shortest bond, so a change in that bond at the face changes the value by that alone.", "The cut leaves half of one plane on each side, and a face that ends in a whole plane can have very different values.", "With a U, the d or f electrons at a face may have several states, and no other was sought.", "The slab is bare and stoichiometric. A learned potential (PET-OMat) chose its cut and starting positions, from which r²SCAN+U relaxed it, with its middle held. A reconstruction may have been missed.", "The remaining notes are on the crystal's structure and ground state.", "In our tests on oxides, the gap in r²SCAN with a U missed measured ones by 0.5 eV on average, and was about as often too wide as too narrow.", "r²SCAN+U can choose the wrong magnetic order, or give one to a crystal that really has none."], "caution": "Some of these results are doubtful; see the notes after them.", "structure": {"cell": {"a": 11.123, "c": 11.375}, "sites": [["Rb", "18e", 0.3731, 0, 0.25], ["Cr", "6b", 0, 0, 0], ["O", "36f", 0.0087, 0.1506, 0.3948], ["H", "36f", 0.0552, 0.1447, 0.3255]], "relaxed_in": "r²SCAN+U (U = 1 eV on Cr)", "starting_structure": "a calculated one from the Materials Project", "slab": {"atoms": 160, "thickness_A": 24.5, "surface_cell": {"a": 7.46, "b": 11.12, "gamma": 90.0}}}, "values": {"surface_energy_J_per_m2": 0.24, "ionisation_energy_eV": 3.24, "electron_affinity_eV": 0.1, "ionisation_energy_hse06_eV": 4.22, "electron_affinity_hse06_eV": -0.19, "filled_surface_states_above_valence_top_eV": 0.15, "tensile_surface_stress_averaged_over_directions_N_per_m": 0.1, "outer_atoms_move_out_from_slab_middle_A": {"Rb": -0.22}, "moment_within_spheres_of_topmost_atoms_μB": {"Cr": 2.48}, "their_moment_within_spheres_in_the_crystal_μB": {"Cr": 2.49}}, "ground_state": {"method": "r²SCAN+U", "program": "dft", "energy_above_hull_meV_per_atom": 0, "magnetic_order": "antiferromagnetic"}, "notes_on_the_results": {"notes": ["Relaxing moves H atoms by up to 1.1 Å, so the values are of a face that has rearranged, and may no longer end as it was cut.", "The slab's lowest empty level lies 0.5 eV below the crystal's conduction band. It isn't counted as a state of the face, since it is bound by under 0.7 eV, if at all, and so probably spreads into the vacuum.", "The cut breaks 12.1 Rb–O (2.85 to 3.01 Å) bonds per nm², besides 2.4 Rb–O (3.14 Å) contacts, for the two new faces together.", "The remaining notes are on the crystal's structure and ground state.", "Learned potentials relaxed some other structures of this formula and put them higher, and DFT didn't calculate them, so one may still be lower."]}, "run_times": {"this_property": ["The learned potential PET-OMat, first guess at the structure, which DFT may not use (32 atoms): 9 s on 4 vCPUs (AMD EPYC).", "The learned potential PET-OMat, screening and relaxations of candidate slabs, 5 runs: from 11 s (at most 96 atoms) to 14 min (at most 200 atoms, 7 faces) on 16 vCPUs (AMD EPYC), summing to 32 min.", "r²SCAN+U relaxation in a fixed cell, 6 runs (spin-polarised, cell with vacuum): from 49 s (64 atoms, 6 k-points, 5 steps) to 5.8 min (192 atoms, 4 k-points, 7 steps) on 16 vCPUs (AMD EPYC), summing to 17 min.", "r²SCAN+U single point, 12 runs (spin-polarised): from 12 s (32 atoms, 30 k-points) to 2.7 min (192 atoms, 4 k-points, cell with vacuum) on 16 vCPUs (AMD EPYC), summing to 12 min.", "r²SCAN+U single point with band energies, 4 runs (spin-polarised): from 9 s (32 atoms, 3×3×3 k-mesh, bands at 1 k-point) to 8.9 min (192 atoms, 4 k-points, bands at 14 k-points, cell with vacuum) on 16 vCPUs (AMD EPYC), summing to 15 min.", "HSE06 single point with band energies (32 atoms, 3×3×3 k-mesh, bands at 1 k-point, spin-polarised): 43 s on 16 vCPUs (AMD EPYC).", "HSE06 single point, 3 runs (spin-polarised, cell with vacuum): from 2.0 min (64 atoms, 4 k-points) to 5.0 min (128 atoms, 2 k-points) on 16 vCPUs (AMD EPYC), summing to 11 min.", "Together these used 24 vCPU-hours.", "These runs were for 3 cuts of its faces together."]}}